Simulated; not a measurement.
{"formula": "MnCoAs2", "space_group": "Pmc2_1", "property": "magnetic ground state among collinear orders", "method": {"name": "r²SCAN", "program": "dft", "known_error": "On metals of V to Ni other than oxides and halides in our tests, it told rightly whether a magnet has a net moment or is an antiferromagnet in 82 of 96, made strong magnets' net moments 14% too large on average, and gave moments to 13 of 22 that have no magnetic order. Its competing phases and elements may have used one too. Put on one zero, their energies agreed within 0.13 meV per atom in nine of ten, but about one magnetic run in fifty ended in another state."}, "notes": ["The moments are spins alone, and a site's is that within a sphere whose radius is about 0.4 of its atom's shortest bond.", "A label such as As1 counts that element's sites, in the structure's order.", "r²SCAN puts the magnetic metals Cr, Fe and Co too low in energy beside many of their compounds, so one that has been made can seem unstable, most of all where that element is among its competing phases.", "Plain r²SCAN's moments in the antiferromagnetic metals that we tested were about right where the measured ones are large, but 1 to 2 μB too high where those are about 2 μB or less. Plain r²SCAN also gives moments, small or large, to many metals that have no magnetic order."], "caution": "Some of these results are doubtful; see the notes after them.", "values": {"magnetic_order": "antiferromagnetic", "kind_of_order_is_decided_in_this_method": true, "net_moment_μB_per_formula_unit": 0.0, "site_moments_μB": {"Mn": [3.26, -3.26, 3.18, -3.18], "Co": [0.77, -0.77, 0.69, -0.69], "As1": [0.07, -0.07, 0.0], "As2": [0.08, -0.08, 0.0]}, "list_of_orders": [{"order": "the ground state's order (spins opposed in half of the Mn–Mn pairs at 2.74 Å, none at 3.59 Å and all at 6.17 Å)", "energy_meV_per_magnetic_atom": -7.2}, {"order": "spins opposed in none of the Mn–Mn pairs at 2.74 Å, none at 3.59 Å and all at 6.17 Å", "energy_meV_per_magnetic_atom": -1.1}, {"order": "parallel spins", "energy_meV_per_magnetic_atom": 0}, {"order": "spins opposed in all of the Mn–Mn pairs at 2.74 Å, none at 3.59 Å and all at 6.17 Å", "energy_meV_per_magnetic_atom": 10.5}]}, "structure": {"cell": {"a": 3.57, "b": 6.181, "c": 5.337}, "sites": [["Mn", "2a", 0, 0.0363, 0], ["Co", "2b", 0.5, 0.4706, 0.0101], ["As", "2a", 0, 0.3471, 0.2889], ["As", "2b", 0.5, 0.1833, 0.7165]], "relaxed_in": "r²SCAN", "starting_structure": "a calculated one from the Open Quantum Materials Database"}, "ground_state": {"method": "r²SCAN", "program": "dft", "energy_above_hull_meV_per_atom": 83}, "notes_on_the_results": {"notes": ["By their coarse meshes of k-points, the list's energies can be several meV off.", "Spins are opposed in half of the Co–Co pairs at 2.69 Å and in half of the Mn–Mn pairs at 2.71 Å. The spins form (011) layers 1.8 to 2.3 Å apart, two up and two down.", "This is the lowest state found from 21 collinear starts. The list's distances and energies, per Mn or Co atom, are from rougher runs with fewer k-points, on the structure relaxed from parallel spins. With the two compared states relaxed and with the full k-points, this state lies 16.0 meV per Mn or Co atom below parallel spins. The list leaves out further states, from +10.6 up."]}}